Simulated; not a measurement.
{"formula": "TlHgCl3", "space_group": "Pnma", "property": "relaxed structure and ground state", "method": {"name": "r²SCAN", "program": "ABINIT 10.8.3", "in_general": "The crystal is relaxed with density functional theory in ABINIT, a plane-wave PAW code, using r²SCAN, a meta-GGA functional, with spin. DFT starts from a learned potential's guess (PET-MAD or PET-OMat) where that lies near the starting structure, and from the starting structure too where the guess goes far. A few collinear magnetic orders are tried wherever a moment survives, and the relaxation keeps the starting symmetry unless such an order lowers it. All this is at 0 K, for perfectly ordered crystals, without zero-point energy, spin–orbit coupling, a Hubbard U or long-range dispersion forces. ABINIT's PAW files are the JTH set, which was made with PBE.", "caveats": ["Spin–orbit coupling, which is left out, may narrow this gap. In our tests on 202 insulators with thallium, pooled over methods from PBE and r²SCAN to hybrids and G₀W₀, it took 0.15 eV off the gap in the median, and up to 1.0."]}, "values": {"volume_Å3_per_atom": 28.29, "density_g_per_cm3": 6.0, "formation_energy_eV_per_atom": -0.971, "band_gap_eV": 2.94, "least_direct_gap_eV": 2.94, "magnetic_order": "none"}, "structure": {"cell": {"a": 9.191, "b": 4.362, "c": 14.116}, "sites": [["Tl", "4c", 0.0496, 0.25, 0.1668], ["Hg", "4c", 0.3277, 0.25, 0.953], ["Cl", "4c", 0.2269, 0.25, 0.7948], ["Cl", "4c", 0.3436, 0.25, 0.5159], ["Cl", "4c", 0.4586, 0.25, 0.1037]], "relaxed_in": "r²SCAN", "starting_structure": "a calculated one from the Materials Project", "before_relaxation": {"space_group": "Pnma", "cell": {"a": 9.248, "b": 4.37, "c": 14.073}, "sites": [["Tl", "4c", 0.048, 0.25, 0.1662], ["Hg", "4c", 0.3273, 0.25, 0.9534], ["Cl", "4c", 0.2277, 0.25, 0.7953], ["Cl", "4c", 0.3445, 0.25, 0.5162], ["Cl", "4c", 0.4571, 0.25, 0.1034]]}}, "notes_on_the_results": {"notes": ["Relaxed TlHgCl₃: space group Pnma, 20 atoms in the primitive cell, 28.29 Å³ per atom, 6.00 g/cm³", "Neighbours: Tl has 8 Cl at 3.20 to 3.50 Å [1 more Cl at 3.86 Å]. Hg has 6 Cl (2 at 2.42 to 2.44 and 4 at 2.83 to 3.04 Å, the nearest two 173° apart). Cl1 has 1 Hg at 2.42 Å and 4 Tl (2 at 3.39 and 2 at 3.50 Å). Cl2 has 2 Hg at 2.83 Å (101° apart) and 3 Tl at 3.20 Å. Cl3 has 3 Hg (1 at 2.44 and 2 at 3.04 Å) and 1 Tl at 3.35 Å. The shortest Tl–Hg distance is 3.95 Å.", "Formation energy: −0.971 eV per atom, from hcp Tl (space group P6_3/mmc), solid Hg (space group R-3m) and Cl₂ molecules.", "Magnetism: no moments survive from a start with parallel spins.", "Band gap (r²SCAN): 2.94 eV, direct, at the zone-boundary point k = (0, 0, 0.5). The valence bands are as high at a point near k = (0.17, 0, 0.11), to within 0.01 eV. Spin–orbit coupling, which is left out, may narrow this gap. In our tests on 202 insulators with thallium, pooled over methods from PBE and r²SCAN to hybrids and G₀W₀, it took 0.15 eV off the gap in the median, and up to 1.0. Here k is in the reciprocal axes of the conventional cell."]}, "run_times": {"this_calculation": ["ABINIT, r²SCAN single point (20 atoms, 12 k-points, spin-polarised, light settings): 8.0 min on 16 vCPUs (AMD EPYC).", "The learned potential PET-OMat, finite-difference Hessian to precondition DFT's relaxation, 2 runs (20 atoms): 9 to 10 s each on 4 vCPUs.", "ABINIT, r²SCAN relaxation, 2 runs (20 atoms): 29 min (48 k-points, 3 steps) and 52 min (12 k-points, 7 steps) on 16 vCPUs (AMD EPYC).", "ABINIT, r²SCAN single point with band energies (20 atoms, 16 k-points, bands at 125 k-points): 29 min on 16 vCPUs (AMD EPYC).", "Together these used 31 vCPU-hours."]}}